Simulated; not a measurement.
{"formula": "C11H23N3OS2", "space_group": "P-1", "property": "refractive index and optical absorption", "method": {"name": "r²SCAN+rVV10 by independent particles, moved to HSE06's gap, without excitons, local fields, phonons or spin–orbit coupling", "program": "dft", "known_error": "In our tests on three crystals of molecules or rare-gas atoms the refractive index was 6 to 9% too high, partly because their relaxed cells are denser than the measured ones."}, "notes": ["Local fields, which are strong in a molecule or a molecular ion, would lower the index most along its bonds, and can halve the birefringence, though they hardly changed a carbonate's.", "The onsets rest on HSE06's gap, which is too narrow in such crystals, and leave out excitons, which lower a real edge and so take back much of that error, or reverse it. In our two tests, that gap lay 0.3 and 0.4 eV above the measured edge of absorption.", "Coordinates of k are in the reciprocal axes of the conventional cell.", "The remaining notes are on the crystal's structure and ground state.", "In a crystal of molecules, the gap in r²SCAN+rVV10 was typically 35 to 45% narrower than by G₀W₀ in our tests."], "caution": "Some of these results are doubtful; see the notes after them.", "structure": {"cell": {"a": 7.664, "b": 9.414, "c": 9.45, "alpha": 85.45, "beta": 77.4, "gamma": 85.66}, "sites": [["C", "2i", 0.0053, 0.1997, 0.1767], ["C", "2i", 0.1267, 0.6685, 0.7946], ["C", "2i", 0.1819, 0.9149, 0.6076], ["C", "2i", 0.2358, 0.9451, 0.8499], ["C", "2i", 0.243, 0.7549, 0.2402], ["C", "2i", 0.2451, 0.4418, 0.4258], ["C", "2i", 0.2942, 0.4926, 0.2665], ["C", "2i", 0.3259, 0.7899, 0.6], ["C", "2i", 0.349, 0.3514, 0.9122], ["C", "2i", 0.3539, 0.8047, 0.8446], ["C", "2i", 0.4543, 0.3539, 0.7561], ["H", "2i", 0.0101, 0.0207, 0.772], ["H", "2i", 0.0558, 0.1873, 0.061], ["H", "2i", 0.0928, 0.6054, 0.7133], ["H", "2i", 0.0754, 0.8946, 0.5533], ["H", "2i", 0.1163, 0.1997, 0.2316], ["H", "2i", 0.1199, 0.6009, 0.8948], ["H", "2i", 0.1217, 0.282, 0.5361], ["H", "2i", 0.1384, 0.5145, 0.4824], ["H", "2i", 0.1676, 0.9663, 0.9607], ["H", "2i", 0.1793, 0.4903, 0.2165], ["H", "2i", 0.2058, 0.356, 0.9139], ["H", "2i", 0.2364, 0.017, 0.5642], ["H", "2i", 0.3094, 0.7172, 0.5203], ["H", "2i", 0.3116, 0.0367, 0.8009], ["H", "2i", 0.3323, 0.7482, 0.9518], ["H", "2i", 0.3624, 0.4457, 0.4745], ["H", "2i", 0.3762, 0.4439, 0.9651], ["H", "2i", 0.4046, 0.4233, 0.2113], ["H", "2i", 0.3842, 0.2541, 0.9732], ["H", "2i", 0.4115, 0.449, 0.6957], ["H", "2i", 0.4345, 0.2591, 0.7036], ["H", "2i", 0.4608, 0.8284, 0.5678], ["H", "2i", 0.495, 0.8278, 0.8111], ["O", "2i", 0.1887, 0.3008, 0.4361], ["N", "2i", 0.0964, 0.9288, 0.7646], ["N", "2i", 0.311, 0.7111, 0.7419], ["N", "2i", 0.3536, 0.6377, 0.2513], ["S", "2i", 0.0216, 0.7336, 0.2347], ["S", "2i", 0.3201, 0.9214, 0.2276]], "relaxed_in": "r²SCAN+rVV10", "starting_structure": "a measured one from the Crystallography Open Database"}, "values": {"refractive_index_at_long_wavelengths": 1.73, "electronic_permittivity": 3.0, "refractive_index_at_589_nm": 1.77, "refractive_index_at_589_nm_by_polarisation": {"nearly perpendicular to the ab plane": 1.67, "at 39° from a": 1.78, "at 35° from b": 1.84}, "birefringence_at_long_wavelengths": 0.139, "birefringence_at_589_nm": 0.165, "abbe_number": 29, "onset_of_direct_absorption_at_1_per_μm_eV": 4.01, "onset_above_band_gap_eV": 0.02, "onset_of_direct_absorption_at_10_per_μm_eV": 4.6, "direct_absorption_at_589_nm_per_μm": 0, "efficiency_of_an_ideal_solar_cell_0.5_μm_thick_by_direct_absorption_percent": 0.0}, "ground_state": {"method": "r²SCAN+rVV10", "program": "dft", "energy_above_hull_meV_per_atom": 150, "magnetic_order": "none"}, "notes_on_the_results": {"notes": ["Every transition is moved up by 0.87 eV, which makes the least direct gap 4.00 eV, as in HSE06. That is also its band gap, to within 0.02 eV.", "The transition across r²SCAN+rVV10's least direct gap, at the zone-boundary point k = (0, 0, 0.5), is weak: its Kane energy 2|p|²/m is 0.05 eV, as a mean over polarisations. That is summed over the 2 transitions within about 0.03 eV of the lowest. The first transition at that point whose mean Kane energy is 1 eV or more lies 0.61 eV higher.", "Some polarisation reaches 1 per μm at 4.00 eV, but from 4.30 to 4.56 eV none does, and only at 5.27 eV do they all. The first polarisation lies at 45° from b and the last nearly perpendicular to the ab plane, 67° apart. In between, the strongest absorption falls back to 0.00 per μm, at 4.46 eV.", "Up to 11 eV, the mean ε₂, smoothed by 0.1 eV, has peaks of 2.4 at 5.0 eV and 2.7 at 10.1 eV.", "A weaker band lies below the main absorption, and the onset at 1 per μm may be either's."]}, "run_times": {"this_property": ["HSE06 single point with band energies (80 atoms, 8 k-points, bands at 6 k-points): 20 s on 32 vCPUs (AMD EPYC).", "r²SCAN+rVV10 single point with independent-particle optics (80 atoms, 36 k-points, 274 bands, k·p interpolation between the k-points): 81 s on 16 vCPUs (Intel Xeon).", "r²SCAN+rVV10 single point with independent-particle optics (80 atoms, 36 k-points, 1 k-point for the optics, 107 empty bands): 70 s on 16 vCPUs (Intel Xeon).", "Together these used 51 vCPU-minutes."]}}